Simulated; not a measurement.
{"formula": "VTe2", "space_group": "C2/m", "property": "one free layer's structure and bands, and the energy to peel it off the crystal", "method": {"name": "r²SCAN+rVV10", "program": "dft", "known_error": "Layers with moments or a Hubbard U are all but untested against measurement, and in our tests of r²SCAN+rVV10 on others its exfoliation energies lay within the wide scatter of measurements for three crystals and 35% under the one measurement for a fourth, and of gapless layers only graphene has been compared, whose work function it put 0.3 eV too low."}, "notes": ["Energies are for each Å² that the layer has in the crystal.", "The layer's values leave out spin–orbit coupling.", "The free layer keeps the order of spins that it has within the crystal, and no other was tried.", "r²SCAN can give a metal moments that the real one lacks, so the layer's may be false, and so may the bands that it has with them.", "The shortest contact between the crystal's layers is Te–Te.", "The layer was relaxed with about 14 Å of vacuum between its images, keeping its symmetry, and wasn't tested for distortions or unstable vibrations. Its cell is converged to about 0.3% by its stress, with any steps made between relaxations in fixed cells.", "The space group and the ground state are the bulk crystal's, as are the sizes of the errors in the later notes, though their warnings about the method hold for the layer too.", "The remaining notes are on the crystal's structure and ground state.", "A real form can lie above another if it is made at high pressure or temperature. DFT can also misrank two forms, as r²SCAN puts rutile above anatase, and hcp Co above bcc.", "r²SCAN+rVV10 can give a metal moments that are too large, or that the real one lacks, and can choose the wrong order.", "r²SCAN's large moments on V made several metals' volumes over 5% too large in our tests."], "caution": "The crystal's structure or ground state is in some doubt; see the notes after the results.", "structure": {"free_layer": {"layer_group_in_its_standard_setting": "c2/m11", "cell": {"a": 3.656, "b": 9.647, "gamma": 100.92}, "columns": ["element", "x", "y", "height_Å", "moment_within_its_sphere_μB"], "atoms": [["V", 0.3461, 0.6923, -0.04, 1.44], ["V", 0.0, 0.0, 0.0, 1.73], ["V", 0.6539, 0.3077, 0.04, 1.44], ["Te", 0.8911, 0.7822, -1.799, -0.14], ["Te", 0.5545, 0.1089, -1.764, -0.14], ["Te", 0.2235, 0.447, -1.535, -0.12], ["Te", 0.7765, 0.5531, 1.535, -0.12], ["Te", 0.4455, 0.8911, 1.764, -0.14], ["Te", 0.1089, 0.2178, 1.799, -0.14]], "relaxed_in": "r²SCAN+rVV10"}, "bulk_crystal": {"cell": {"a": 14.32, "b": 3.788, "c": 9.067, "beta": 108.32}, "sites": [["V", "2a", 0, 0, 0], ["V", "4i", 0.3516, 0, 0.6946], ["Te", "4i", 0.0158, 0, 0.3064], ["Te", "4i", 0.2956, 0, 0.3733], ["Te", "4i", 0.3583, 0, 0.9842]], "relaxed_in": "r²SCAN+rVV10", "starting_structure": "a calculated one from the Materials Project"}}, "values": {"exfoliation_energy_meV_per_Å2": 23.8, "exfoliation_energy_meV_per_atom": 96, "layer_band_gap_eV": 0.0, "layer_states_at_fermi_level_per_eV_per_atom": 0.25, "layer_work_function_eV": 5.1, "layer_magnetic_order": "ferromagnetic", "layer_net_moment_μB_per_formula_unit": 1.32, "layer_thickness_between_outermost_nuclei_Å": 3.6, "layer_strain_when_freed_percent": {"least": -3.5, "greatest": -1.6}, "layer_spacing_in_the_crystal_Å": 6.4, "shortest_contact_between_layers_Å": 3.68}, "ground_state": {"method": "r²SCAN+rVV10", "program": "dft", "energy_above_hull_meV_per_atom": 93, "magnetic_order": "ferromagnetic", "kind_of_order_is_decided_in_this_method": false}, "notes_on_the_results": {"notes": ["The remaining notes are on the crystal's structure and ground state.", "The crystal lies 93 meV per atom above another structure of this formula, one built by analogy with a form of MnTe₂, in space group Pa-3.", "The magnetic order is undecided, since the lowest states are too close to rank with confidence."]}, "run_times": {"this_property": ["r²SCAN+rVV10 single point, 12 runs (9 atoms, spin-polarised): from 81 s (90 k-points, cell with vacuum) to 4.8 min (990 k-points) on 16 vCPUs, summing to 31 min.", "r²SCAN+rVV10 relaxation in a fixed cell, 6 runs (9 atoms, 90 k-points, spin-polarised, cell with vacuum): from 99 s (3 steps) to 6.4 min (5 steps) on 16 vCPUs (AMD EPYC), summing to 23 min.", "r²SCAN+rVV10 relaxation in a fixed cell (9 atoms, 90 k-points, spin-polarised, cell with vacuum, 9 steps): 17 min on 32 vCPUs (AMD EPYC).", "r²SCAN+rVV10 relaxation in a fixed cell, with its SCF unconverged (9 atoms, 90 k-points, spin-polarised, cell with vacuum): 5.5 min on 16 vCPUs (AMD EPYC).", "r²SCAN+rVV10 single point with band energies (9 atoms, 90 k-points, bands at 123 k-points, spin-polarised, cell with vacuum): 1.7 min on 16 vCPUs (Intel Xeon).", "Together these used 25 vCPU-hours."]}}